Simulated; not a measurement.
{"formula": "LaMnS3", "space_group": "Pnma", "property": "lattice thermal conductivity", "of": {"temperature_K": 300}, "method": {"name": "harmonic phonons by finite displacements in r²SCAN", "program": "Our DFT code for the forces and phonopy 4.13 for the interpolation, with our own scripts for the force constants and sums", "known_error": "In our tests of r²SCAN, 11 of 136 crystals with a measured structure had an imaginary mode, and in 7 crystals whose lowest mode was at 20i to 73i cm⁻¹, VASP's lay within 9 cm⁻¹ of it."}, "notes": ["The electrons are smeared by 0.15 eV, which weakens any anomaly that comes from the Fermi surface.", "The k-points can move a metal's low modes far: in our tests a denser mesh raised one by half in one metal, and made a large imaginary one real in another.", "Wavevectors q are in the reciprocal axes of the conventional cell.", "The remaining notes are on the crystal's structure and ground state.", "r²SCAN can give a metal moments that are too large, or that the real one lacks, and can choose the wrong order."], "caution": "Some of these results are doubtful; see the notes after them.", "values": {"conductivity_W_per_m_K": null}, "structure": {"cell": {"a": 7.936, "b": 3.928, "c": 13.03}, "sites": [["La", "4c", 0.0804, 0.25, 0.1676], ["Mn", "4c", 0.3482, 0.25, 0.947], ["S", "4c", 0.2074, 0.25, 0.7897], ["S", "4c", 0.3387, 0.25, 0.5089], ["S", "4c", 0.4736, 0.25, 0.1077]], "relaxed_in": "r²SCAN", "starting_structure": "a calculated one from the Open Quantum Materials Database"}, "ground_state": {"method": "r²SCAN", "program": "our DFT code", "energy_above_hull_meV_per_atom": 40, "magnetic_order": "antiferromagnetic"}, "notes_on_the_results": {"notes": ["No conductivity was calculated, since the Boltzmann equation needs every phonon to be real.", "The imaginary modes weren't calculated again with more k-points, although too few can make one where the bands are steep.", "There are imaginary modes at 2 of the 8 wavevectors that were calculated. The lowest calculated mode is 92i cm⁻¹ at q = (1/2, 0, 0). It has 77% of its kinetic energy on S and 22% on La, and moves the atoms mostly along b. S moves furthest. So in r²SCAN the crystal would distort at 0 K, but that functional can invent such a mode in a magnetic metal. In our test it gave a stable ferromagnet (hcp Co) a mode of about 250i cm⁻¹ in two codes, where PBEsol has a real one at 266 cm⁻¹.", "The remaining notes are on the crystal's structure and ground state.", "Against the structure on which the magnetic orders were first compared, the lowest one's relaxation shifts atoms by up to 0.05 Å.", "The ground state's bands, in r²SCAN, touch or overlap only slightly, and that functional can close a real gap."]}, "run_times": {"this_property": ["Our DFT code, r²SCAN single point, 83 runs (spin-polarised): from 35 s (20 atoms, 128 k-points) to 2.6 min (40 atoms, 64 k-points) on 16 vCPUs (AMD EPYC), summing to 2.5 h.", "phonopy, phonon spectrum and thermal properties from given force constants (20 atoms): 2 s on 4 vCPUs (AMD EPYC).", "phonopy, phonon density of states from given force constants (20 atoms): 2 s on 4 vCPUs (AMD EPYC).", "Together these used 39 vCPU-hours."]}}